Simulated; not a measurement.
{"formula": "Sr3SiO5", "space_group": "I4/mcm", "property": "Bader charges", "method": {"name": "r²SCAN, with Bader's analysis of the density", "program": "our DFT code", "known_error": "In our tests on over 100 crystals, our DFT code's and VASP's mean charges of an element differed by 0.01 e in the median, and by about 0.3 e at most, in perchlorates, where our DFT code's match a calculation with all the electrons."}, "notes": ["Sites are numbered by element in the order of the structure's list, and are given only where an element's atoms differ by 0.05 e or more.", "A Bader charge is not an oxidation state: in a salt it's usually smaller, and in an alloy it also counts how the atoms share the space.", "Our own script averages the atoms' charges, and gives any maximum of the density on a bond between two like atoms of a non-metal or metalloid to those atoms.", "The remaining notes are on the crystal's structure and ground state.", "The gap in r²SCAN is typically 20 to 30% too narrow, by our tests."], "values": {"mean_charges_e": {"Sr": 1.6, "Si": 3.29, "O": -1.62}, "charges_of_unlike_sites_e": {"O1": -1.52, "O2": -1.64}, "mean_basin_volumes_Å3": {"Sr": 16.2, "Si": 2.8, "O": 15.2}}, "structure": {"cell": {"a": 6.868, "c": 10.813}, "sites": [["Sr", "4a", 0, 0, 0.25], ["Sr", "8h", 0.1817, 0.6817, 0], ["Si", "4b", 0, 0.5, 0.25], ["O", "4c", 0, 0, 0], ["O", "16l", 0.1331, 0.6331, 0.342]], "relaxed_in": "r²SCAN", "starting_structure": "a calculated one from the Materials Project"}, "ground_state": {"method": "r²SCAN", "program": "our DFT code", "energy_above_hull_meV_per_atom": 11, "magnetic_order": "none"}, "notes_on_the_results": {"notes": ["The remaining notes are on the crystal's structure and ground state.", "Another structure of this formula, a measured one (COD 4001112) in space group P4/ncc, lies 5 meV per atom below the crystal."]}, "run_times": {"this_property": ["Our DFT code, r²SCAN single point with Bader charges (18 atoms, 144 k-points): 13 s on 4 vCPUs (AMD EPYC)."]}}